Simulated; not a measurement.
{"step": "AlH3I* → AlH2I* + H*", "face": "η₂-CuAl(001)", "about": "Part of a network of reactions for the thermal atomic layer deposition of CuAl on itself. The slab was cut from the crystal at rev-vdW-DF2's lattice (a = 12.064, b = 4.085, c = 6.914 Å), and is 11.3 Å thick, with its lowest 70% of atoms held and Al and Cu outermost. That cell is monoclinic, with β = 124.9°. In rev-vdW-DF2 it had the lowest surface energy of 43 endings of 6 low-index faces that aren't polar, each in its smallest cell, at chemical potentials midway between those of the film's equilibria with its two neighbouring solids. In rev-vdW-DF2's tests of this slab with Cl, CO and an adatom, a finer k-mesh than the energies' moved an energy of adsorption by up to 0.02 eV (1.6%), a wider cell (where the site was the same) by 0.01 eV (1.1%), and more held layers by 0.05 eV (3.6%), where the percentages are of those energies' mean size. The film is taken to be this form of the crystal, though it may grow in another, or be amorphous.", "method": "Plane-wave PAW DFT in our DFT code. rev-vdW-DF2 made the structures and vibrations, from starts that learned potentials proposed, and r²SCAN+rVV10, optB88-vdW and RPBE are single points on those structures. optB88-vdW is close kin to rev-vdW-DF2, so their agreement shows little, and RPBE has no dispersion, so it binds large fragments too weakly. A star marks what is adsorbed. Each fragment is alone in its cell on a clean face, where a film that grows is crowded and rough. Energies are electronic, with no zero-point energy unless they say so. The slab is Al60Cu55, with its lowest 80 atoms held, in a cell of 1.23 nm² by 27.5 Å, with a dipole correction. Its k-mesh is 2×2 shifted for structures and 3×3 shifted for energies, which are extrapolated from a Gaussian smearing of 0.2 eV. Each energy had a search for lower electronic states. rev-vdW-DF2's also tested for a magnet, and the other methods have spin only where it found one. Wavenumbers are with the slab held still, so by the reduced mass the stretch of a bond to one of its atoms is too low, by up to about half where that atom is much the lighter. Reactants and products are each at their lowest found, and apart, from runs that aren't among those timed here. Atoms count as bonded within 1.22 times the sum of their covalent radii plus 0.1 Å, and hollows of different stacking aren't told apart.", "search": "The learned potential PET-MAD began 18 scans and 40 guesses with the bonds half made, and refined the lowest, which it also tried at 24 other places. Another learned potential climbed from 32 copies of the lowest tops. DFT tried 2 of the lowest paths, and a lower one may exist. Moves between sites and conformers are taken to be faster than the step. One calculator jumped between all these structures, which is the likely cause of any warning on its trajectory's energy.", "known_errors": ["Against 15 barriers of small molecules on Ru, Rh, Ir and NiAl, derived from measurements (three are those of functionals that match molecular beams, one of them RPBE), the mean absolute error was 0.41 eV (46% of the mean size) in rev-vdW-DF2, 0.50 (55%) in r²SCAN+rVV10, 0.35 (39%) in optB88-vdW and 0.16 (18%) in RPBE. On average rev-vdW-DF2 put the 7 from the gas 0.56 eV (77%) too low, the 5 splittings on the surface 0.29 eV (31%) too low and the 3 recombinations 0.28 eV (22%) too high. In rev-vdW-DF2, 29 differences between them of over 0.2 eV (0.87 on average) were 58% off, and 86% had the right sign. So rev-vdW-DF2 missed our pass mark (0.2 eV and 25%, with differences under 50% off and 85% right in sign). RPBE met it. Trends between faces are barely tested. No measured case had a halogen, a precursor or a large ligand, or was on Mo or a silicide.", "In all 26 whole reactions that were checked against tabulated enthalpies (of metal halides, carbonyls and RuO₄), all four methods put the way from the gaseous precursor to the film too far uphill, by a mean 1.6 to 1.9 eV a molecule (47% to 57% of the mean size). Their spread doesn't show this error, and how it's shared among the steps is unknown.", "A random 162 steps were searched again on PET-MAD alone, about three times as hard and from another seed. In rev-vdW-DF2 its top was over 0.1 eV lower (about 14% of a typical barrier) in 24, and that much higher in 11. Only 10 of the lower ones were converged saddles that lead to the products, and those were at most 0.5 eV lower.", "As a test of the program alone, VASP made r²SCAN+rVV10 single points on the same structures for 1099 steps of smaller fragments without spin. Its barriers differed from our DFT code's by a mean 0.004 eV (0.6% of their mean size), and by at most 0.03."], "outcome": "The top is a saddle that was converged on DFT's forces, with a negative curvature along its mode. DFT relaxations from its two sides gave the structures before and after it. Those could stop at 0.05 eV/Å, so either may be a shelf and no true minimum.", "top_above_the_reactants_eV": {"rev-vdW-DF2": 0.63, "r²SCAN+rVV10": 0.59, "optB88-vdW": 0.73, "RPBE": 0.8, "range": "0.21 eV, 31% of their mean size (0.14 eV without RPBE)"}, "reaction_energy_eV": {"rev-vdW-DF2": 0.24, "r²SCAN+rVV10": 0.34, "optB88-vdW": 0.21, "RPBE": 0.2, "range": "0.14 eV, 57% of their mean size (0.13 eV without RPBE)", "signs": "agree"}, "rates": {"about": "By transition-state theory, at kT/h over the highest in free energy of the top and the two sides, with no tunnelling, diffusion or count of equivalent paths. Where two fragments meet, a constant is per site, and is to be multiplied by both coverages. The adsorbate's atoms vibrate harmonically on a rigid slab, with imaginary modes and those under 50 cm⁻¹ raised to that, which understates the entropy of what is loosely bound.", "°C": [200, 300, 400], "forward": {"rev-vdW-DF2_zero_point_change_to_the_top_eV": -0.07, "rev-vdW-DF2_prefactor_over_the_top_at_300_°C_per_s": "1.1e+13", "log10_rate_constant_per_s": {"rev-vdW-DF2": [7.0, 8.2, 8.9], "r²SCAN+rVV10": [7.4, 8.5, 9.2], "optB88-vdW": [5.9, 7.2, 8.1], "RPBE": [5.2, 6.6, 7.6], "range": [2.2, 1.9, 1.6], "range_without_RPBE": [1.5, 1.3, 1.1]}}, "backward": {"rev-vdW-DF2_zero_point_change_to_the_top_eV": -0.04, "rev-vdW-DF2_prefactor_over_the_top_at_300_°C_per_s": "4.9e+12", "log10_rate_constant_per_s": {"rev-vdW-DF2": [8.9, 9.6, 10.1], "r²SCAN+rVV10": [10.4, 10.8, 11.1], "optB88-vdW": [7.5, 8.4, 9.1], "RPBE": [6.7, 7.7, 8.5], "range": [3.7, 3.1, 2.6], "range_without_RPBE": [2.9, 2.4, 2.0]}}}, "in_rev-vdW-DF2": {"apart": {"AlH3I*": "Al to 3 Al and 2 Cu; H to 1 Al (×3)", "AlH2I*": "Al to 3 Al and 2 Cu; H to 1 Al (×2)", "H*": "H to 1 Al"}, "along_the_path": {"before": {"eV_against_the_top_on_the_structures_mesh": -0.34, "parting_Al1–H3_Å": 1.75, "bonded": "Al to 3 Al and 2 Cu; H to 1 Al (×2); H to 1 Cu; I to 1 Al"}, "top": {"eV_against_the_top_on_the_structures_mesh": 0.0, "parting_Al1–H3_Å": 2.65, "bonded": "Al to 3 Al and 2 Cu; H to 1 Al (×2); H to 1 Cu; I to 1 Al"}, "after": {"eV_against_the_top_on_the_structures_mesh": -0.01, "parting_Al1–H3_Å": 2.93, "bonded": "Al to 3 Al and 2 Cu; H to 1 Al (×2); H to 1 Al and 1 Cu; I to 1 Al"}}, "at_the_top": {"bonds_to_the_slab_Å": {"Al1–Cu(s)": [2.54, 2.58], "Al1–Al(s)": [2.63, 2.77, 2.82], "H2–Al(s)": [1.82], "H3–Cu(s)": [1.59], "H4–Al(s)": [1.75], "I5–Al(s)": [3.02]}, "own_bonds_Å": {"Al1–H2": 1.72, "Al1–H4": 1.71, "Al1–I5": 2.63}, "bader_charge_e": -0.96, "bader_charges_e": {"Al1": 1.79, "H2": -0.82, "H3": -0.4, "H4": -0.83, "I5": -0.69}, "work_function_eV": {"clean": 4.09, "with_it": 4.21}, "d_band_centre_of_the_bonded_atoms_when_clean_eV": -3.68, "largest_move_of_a_slab_atom_Å": 0.26, "wavenumbers_cm-1": "316i 30 44 81 196 235 318 493 588 665 1013 1171 1349 1428 1501", "structure_Å": "Al1 0.00 0.00 1.41; H2 -1.37 1.00 1.68; H3 0.77 2.54 1.35; H4 -0.90 -1.43 1.66; I5 1.94 -0.89 2.95; Cu(s) 0.02 -0.12 -1.17; Al(s) 2.31 -0.50 -0.02; Al(s) -1.49 1.62 -0.03; Cu(s) 1.19 1.77 0.02; Al(s) -1.20 -2.19 0.12"}}, "run_times": ["a search for a fragment's poses with the learned potential PET-MAD (120 atoms): 238 s on 16 vCPUs (Intel Xeon).", "a search for a step's saddles with the learned potential PET-MAD (120 atoms): 890 s on 16 vCPUs (AMD EPYC).", "rev-vdW-DF2 search for a saddle and its ends in our DFT code, with the learned potential PET-MAD choosing the steps (120 atoms): 792 s on 16 vCPUs (AMD EPYC).", "rev-vdW-DF2 relaxation of a slab in our DFT code (115 atoms): 109 s on 16 vCPUs (Intel Xeon).", "rev-vdW-DF2 single point on a slab in our DFT code, with a search for lower electronic states, 3 runs (115 to 120 atoms): 61 to 696 s each on 16 vCPUs (AMD EPYC, Intel Xeon).", "r²SCAN+rVV10 single point on a slab in our DFT code, with a search for lower electronic states, 2 runs (115 to 120 atoms): 171 to 255 s each on 16 vCPUs (AMD EPYC, Intel Xeon).", "optB88-vdW single point on a slab in our DFT code, with a search for lower electronic states, 2 runs (115 to 120 atoms): 54 to 266 s each on 16 vCPUs (AMD EPYC, Intel Xeon).", "RPBE single point on a slab in our DFT code, with a search for lower electronic states, 2 runs (115 to 120 atoms): 43 to 67 s each on 16 vCPUs (AMD EPYC, Intel Xeon).", "searches for saddles and their ends with a learned potential, and not DFT (120 atoms): 19 s on one shared H100.", "rev-vdW-DF2 force constants of an adsorbate by finite differences in our DFT code (120 atoms): 689 s on 16 vCPUs (AMD EPYC)."]}